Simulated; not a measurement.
{"formula": "TaRh2", "space_group": "C2/m", "property": "relaxed structure and formation energy", "method": {"name": "r²SCAN", "program": "dft", "known_error": "On alloys and other crystals with few anions or none in our tests, it missed measured formation enthalpies by 0.05 eV per atom and volumes by 1.5% on average. Its competing phases and elements may have used any of our builds. Put on one zero, their energies agreed within 0.13 meV per atom in nine of ten, but about one magnetic run in fifty ended in another state."}, "notes": ["A learned potential took the relaxation's first steps, and DFT finished it. No distortion of lower symmetry was looked for, except any that an order of spins or orbitals brings, so the crystal may be unstable against one.", "The values with spin–orbit coupling rest on a further run, with no atom moved. All the others leave it out.", "The hull is built from a list of measured and predicted phases of these elements, in the same method. Most of those were relaxed by a learned potential and then loosely by DFT, which in a few left the potential's cell as it was.", "In our tests the cohesive energies of 22 transition metals missed by 0.4 eV per atom on average, and a compound carries its elements' errors in proportion.", "The states at the Fermi level are averaged over about 0.1 eV.", "A label such as Rh1 counts that element's sites, in the structure's order.", "The formation energy is relative to bcc Ta and fcc Rh."], "caution": "Some of these results are doubtful; see the notes after them.", "structure": {"cell": {"a": 8.639, "b": 3.939, "c": 5.462, "beta": 104.47}, "sites": [["Ta", "4i", 0.3526, 0, 0.1984], ["Rh", "2a", 0, 0, 0], ["Rh", "2c", 0, 0, 0.5], ["Rh", "4i", 0.3261, 0, 0.6902]], "relaxed_in": "r²SCAN", "before_relaxation": {"source": "a calculated one from the Alexandria database", "space_group": "C2/m", "cell": {"a": 8.71, "b": 3.977, "c": 5.504, "beta": 104.64}, "sites": [["Ta", "4i", 0.352, 0, 0.1974], ["Rh", "2a", 0, 0, 0], ["Rh", "2c", 0, 0, 0.5], ["Rh", "4i", 0.3263, 0, 0.6894]]}}, "values": {"formation_energy_eV_per_atom": -0.604, "energy_above_hull_meV_per_atom": 29, "cohesive_energy_eV_per_atom": 6.88, "band_gap_eV": 0.0, "states_at_fermi_level_per_eV_per_atom": 0.64, "unenhanced_sommerfeld_coefficient_mJ_per_K2_per_mol_of_atoms": 1.5, "density_g_per_cm3": 14.27, "volume_Å3_per_atom": 15.0, "magnetic_order": "none", "formation_energy_with_spin_orbit_eV_per_atom": -0.608, "band_gap_with_spin_orbit_eV": 0.0, "states_at_fermi_level_with_spin_orbit_per_eV_per_atom": 0.64, "dimensions_of_bonding": 3, "is_polar": false, "nearest_neighbours_Å": {"Ta–Rh": 2.67}, "neighbours": {"Ta": "10 Rh at 2.67 to 2.97 Å and 2 Ta at 3.13 Å [cuboctahedron]", "Rh1": "6 Ta (4 at 2.71 and 2 at 2.97 Å) and 6 Rh (2 at 2.73 and 4 at 2.78 Å) [cuboctahedron]", "Rh2": "4 Ta at 2.68 Å and 8 Rh (2 at 2.73, 2 at 2.75 and 4 at 2.83 Å) [cuboctahedron]", "Rh3": "5 Ta at 2.67 to 2.75 Å and 7 Rh at 2.75 to 2.93 Å [cuboctahedron]"}, "lowest_mixture_of_other_formulas": [{"formula": "TaRh3", "space_group": "Pm-3m", "share_of_atoms": 0.833, "formation_energy_eV_per_atom": -0.649, "structure_is_from": "the Materials Project"}, {"formula": "Ta3Rh", "space_group": "Pm-3n", "share_of_atoms": 0.167, "formation_energy_eV_per_atom": -0.364, "structure_is_by_analogy": true}], "energy_above_that_mixture_meV_per_atom": -2}, "notes_on_the_results": {"notes": ["The crystal lies 29 meV per atom above another structure of this formula, one from our own calculations in space group I4_1/amd. That structure has a formation energy of −0.633 eV per atom and 14.9 Å³ per atom, and is listed with 12 atoms in its primitive cell. On its own mesh of k-points, that structure's gap is zero in r²SCAN.", "Another structure of this formula, one from the Materials Project in space group Pnma, lies 14 meV per atom below the crystal.", "No lower state came from starting with parallel or opposed spins."]}, "run_times": {"relaxation_and_ground_state": ["The learned potential PET-MAD, first guess at the structure, which DFT may not use (6 atoms): 7 s on 4 vCPUs (AMD EPYC).", "r²SCAN single point, 9 runs (6 atoms): from 7 s (400 k-points, light settings) to 15 s (972 k-points) on 4 vCPUs (Intel Xeon), summing to 93 s.", "r²SCAN single point, 4 runs (12 atoms, spin-polarised, light settings): from 6 s to 22 s (both of those: 200 k-points) on 16 vCPUs, summing to 56 s.", "r²SCAN relaxation (6 atoms, 450 k-points, 6 steps): 9 s on 16 vCPUs (Intel Xeon).", "r²SCAN single point with band energies (6 atoms, 480 k-points, bands at 614 k-points): 14 s on 16 vCPUs (Intel Xeon).", "r²SCAN single point with density of states (6 atoms, 240 k-points, 1,920-point k-mesh for the density of states): 5 s on 16 vCPUs (AMD EPYC).", "r²SCAN+SOC single point with density of states (6 atoms, 240 k-points, 1,920-point k-mesh for the density of states): 21 s on 16 vCPUs (Intel Xeon).", "Together these used 35 vCPU-minutes."]}}